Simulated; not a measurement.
{"formula": "MgCd7Te8", "space_group": "F-43m", "property": "second-order optical susceptibility", "method": {"name": "r²SCAN perturbation theory to third order, for the electrons at low frequency with the ions held, on the structure from r²SCAN+rVV10", "program": "The DFT code, with our own scripts for the figures over directions", "known_error": "In our tests on CdTe, ZnGeP₂, GaAs and ZnO, whose gaps in r²SCAN are under 1.5 eV, the largest entries were 1.2, 1.2, 1.35 and 3.2 times those measured with infrared light (ZnO's by Zu et al., arXiv:2304.14532), and a smaller entry was far rougher."}, "notes": ["The response has local fields but no excitons, and keeps r²SCAN's own gap, which is about 1.4 eV on its k-mesh, though a mesh can miss the band edges.", "d is half of χ⁽²⁾, in Voigt's notation with x, y and z along a, b and c. Symmetry, and Kleinman's at low frequency, gives the entries that aren't listed, and all change sign in the inverted crystal.", "A powder's d is Kurtz and Perry's root mean square over orientations, which ignores phase matching. The largest d is a size, without its sign.", "A direction in square brackets is a lattice vector's.", "The values leave out spin–orbit coupling.", "The remaining notes are on the crystal's structure and ground state.", "The gap in r²SCAN+rVV10 is typically 20 to 30% too narrow, by our tests.", "With spin–orbit coupling a gap in r²SCAN+rVV10 is usually too narrow, so it needn't be nearer the real one than the gap without."], "caution": "The crystal's structure or ground state is in some doubt; see the notes after the results.", "structure": {"cell": {"a": 13.013}, "sites": [["Mg", "4a", 0, 0, 0], ["Cd", "4b", 0.5, 0.5, 0.5], ["Cd", "24g", 0.0007, 0.25, 0.25], ["Te", "16e", 0.1236, 0.1236, 0.1236], ["Te", "16e", 0.625, 0.625, 0.625]], "relaxed_in": "r²SCAN+rVV10", "starting_structure": "an ordered model of a disordered alloy, made by putting other elements into a structure from the Materials Project or the Crystallography Open Database and relaxing it with the learned potential PET-OMat"}, "values": {"powder_d_pm_per_V": 46.3, "largest_d_with_pump_and_harmonic_polarised_alike_pm_per_V": 63.3, "light_polarised_for_that_d": "along [111]", "d_pm_per_V": {"d14": 54.8}, "refractive_index": 2.66, "miller_ratio_pm_per_V": 0.206}, "ground_state": {"method": "r²SCAN+rVV10", "program": "dft", "energy_above_hull_meV_per_atom": 1, "magnetic_order": "none"}, "notes_on_the_results": {"notes": ["Miller's ratio is the powder's d over the cube of the mean linear susceptibility. The run bounds its own numerical error at 0.04 pm/V in an entry of d.", "The remaining notes are on the crystal's structure and ground state.", "The ground state's band edges weren't searched for again with spin–orbit coupling, so its gap with that may be too wide."]}, "run_times": {"this_property": ["r²SCAN DFPT Raman tensors and χ⁽²⁾ with their ground state (16 atoms, 3×3×3 k-mesh, 5×5×5 k-mesh for the density and further k-points of its own for the field's response): 16 min on 16 vCPUs (AMD EPYC)."]}}